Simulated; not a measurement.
{"material": "amorphous SrTiO₃", "defect": "S in place of O", "method": "These results are calculated by density functional theory, in the hybrid HSE06 unless a key names another functional. The film is modelled by 6 periodic cells, with no surface, which were chosen from 8 for a low energy and a wide gap. First the learned potential PET-MAD-S 1.6 quenched them from the melt at about 60 K/ps, with springs to keep hot anions from pairing. r²SCAN then aged each by keeping whichever of over 100 local disturbances lowered it, and r²SCAN+rVV10 relaxed it to zero stress. Plain r²SCAN then relaxed its atoms once more. Each site is a random O atom of a cell. The film only relaxes about the defect, and isn't melted or annealed with it, so an impurity that was there during growth may be bonded otherwise. Our plane-wave PAW DFT code relaxed each charge at fixed volume and spin, first in r²SCAN (500 eV) from distorted starts and from the neighbouring charges' structures, and then in HSE06 (450 eV) from the best of those, at Γ. Spin–orbit coupling and zero-point motion are left out. Charged cells have Kumagai and Oba's correction, and vertical levels that of Gake et al., both in our own code, with the film's dielectric constants from perturbation theory in r²SCAN, at Γ in one to three of its cells.", "known_error": "In our tests, mostly on vacancies, H and main-group guests in oxides and nitrides, a site's thermodynamic level in HSE06 moved by 0.05 eV in VASP at the same structures (root mean square), by 0.2 in a cell four times as large, and by 0.2 with 60% more starts, which moved a mean of six sites by 0.1. Most hardly moved, and a few by 1 eV or more. Those starts moved HSE06's vertical levels by 0.4 eV, and formation energies in both HSE06 and r²SCAN by 0.2, apart from two sites in Si₃N₄. Where we compared them, HSE06's gaps of such cells lay from about 1.5 eV under measured ones (SiO₂ and AlN) to about 1 over (Nb₂O₅), so whether a level near an edge is in a real film's gap isn't settled.", "check_against_measurements": "In HSE06, eleven vertical levels in amorphous oxides were 0.9 eV from measured absorption, photoemission and detrapping energies (root mean square), which misses our bar of 0.6, though an absorption also has the attraction that these leave out. The error in a change was 1.2 eV, against 2.1 for predicting none. HSE06's thermodynamic levels in two silicate glasses failed against redox potentials in melts: under 80% of pairs were in order, and changes were worse than predicting none. A melt compensates each charge and these cells don't, and the errors follow the defect's charge, by about 1 eV for each unit.", "definitions": "A level is the Fermi level at which two relaxed charges are equal in energy, whatever barrier lies between them. A vertical level keeps the atoms of its first charge, and has no attraction between electron and hole. Each method's edges are its own highest filled and lowest empty levels of the same cell with nothing added. They can be tail states, and they and the film's own traps can lie on the miscoordinated atoms that a fast quench leaves. U is the level at which a charge gains an electron less that at which it loses one. It is given only at sites where every carrier is on or beside the defect, so its mean needn't be the difference of the mean levels. A carrier counts as spread if under about half of it lies in a sphere of 15 atoms' volume. So small a cell can't hold a shallow, hydrogen-like state. A state with no unpaired electron is spin-restricted. Each method has its own state of each charge, which is the lowest that it found, except that one with a spread carrier has to be 0.7 eV lower to count, and one with a carrier trapped elsewhere 0.5 eV. Charges that weren't tried can be lower, as the film itself can trap further carriers. A bond is any contact within 0.45 Å of the covalent radii's sum that no third atom bridges at over 80°. Formation energies have the Fermi level at the method's own valence edge, and exchange atoms with orthorhombic S₈ and O₂ molecules. They leave out what the glass itself gained, where undoing the defect shows a gain. An atom's spin or share is that in its Voronoi cell.", "charges_tried": ["+2", "+1", "0", "−1"], "site": "1 of 6", "place_angstrom": [10.09, 4.33, 10.76], "bonds_of_the_O_that_was_there_in_r2scan": "Ti at 1.79, Sr at 2.60, Sr at 2.65, Sr at 2.66 Å", "the_host_cells_atoms_by_number_of_bonds_in_r2scan": {"O": {"2": 1, "3": 10, "4": 48, "5": 4}, "Sr": {"5": 1, "6": 8, "7": 9, "8": 2, "9": 1}, "Ti": {"4": 3, "5": 17, "6": 1}}, "structure_before_relaxing_made_from_the_r2scan_host": {"lattice_angstrom": [[11.994, 0.197, -0.07], [0.201, 11.336, -0.005], [-0.07, -0.004, 11.372]], "positions_angstrom": {"O1": [6.09, 8.3, 1.31], "O2": [8.15, 10.13, 2.03], "O3": [11.66, 6.28, 7.57], "O4": [7.98, 3.08, 9.49], "O5": [3.28, 1.08, 1.84], "O6": [11.63, 4.36, 5.38], "O7": [2.01, 10.99, 9.02], "O8": [2.81, 3.85, 11.35], "O9": [4.29, 8.59, 3.77], "O10": [4.57, 6.21, 6.35], "O11": [7.09, 2.88, 3.78], "O12": [4.93, 10.62, 11.41], "O13": [2.31, 11.49, 6.18], "O14": [8.12, 6.04, 11.34], "O15": [1.12, 10.56, 0.79], "O16": [11.24, 0.11, 7.97], "O17": [6.34, 3.1, 7.26], "O18": [0.9, 2.16, 8.48], "O19": [9.25, 8.57, 6.23], "O20": [9.56, 2.93, 4.23], "O21": [7.79, 4.93, 5.82], "O22": [4.37, 6.12, -0.12], "O23": [10.22, 0.07, 12.96], "O24": [8.97, 10.88, 7.54], "O25": [0.01, 1.77, 0.14], "O26": [7.5, 10.69, 4.61], "O27": [1.39, 10.62, 3.68], "O28": [10.06, -0.73, 5.0], "O29": [4.81, 1.34, 4.69], "O30": [5.45, 10.7, 2.8], "O31": [4.74, 3.23, 2.61], "O32": [8.25, 8.43, 8.92], "O33": [5.12, 7.76, 8.53], "O34": [9.58, 11.14, 10.25], "O35": [4.48, 2.45, 9.77], "O36": [12.39, 13.31, 2.86], "O37": [6.13, 3.93, 0.17], "O38": [0.68, 5.22, 2.01], "O39": [6.35, 1.45, 1.65], "O40": [8.4, 3.33, 1.28], "O41": [7.12, 8.16, 4.42], "O42": [5.22, 9.85, 6.03], "O43": [9.83, 8.31, 3.54], "O44": [2.27, 2.15, 4.55], "O45": [6.62, 10.97, 8.75], "O46": [-0.22, 1.33, 5.84], "O47": [4.57, 4.8, 8.81], "O48": [4.4, 1.14, 7.47], "O49": [8.0, 5.59, 8.46], "O50": [9.63, 3.23, 7.26], "O51": [2.21, 7.55, 1.83], "O52": [7.51, 9.99, 11.02], "O53": [2.61, 8.08, 7.53], "O54": [3.04, 5.38, 3.61], "O55": [10.24, 8.73, 0.45], "O56": [9.45, 5.47, 3.42], "O57": [0.33, 7.6, 9.86], "O58": [11.9, 8.99, 7.14], "O59": [0.78, 7.37, 4.32], "O60": [3.47, 3.27, 6.62], "O61": [6.75, 5.18, 2.92], "O62": [2.16, 5.92, 8.65], "Sr63": [9.96, 6.74, 9.65], "Sr64": [6.41, 1.33, 10.59], "Sr65": [4.73, 6.64, 2.34], "Sr66": [5.03, 4.28, 4.93], "Sr67": [2.3, 3.32, 2.38], "Sr68": [2.48, 8.97, 5.35], "Sr69": [6.99, 7.32, 6.85], "Sr70": [1.75, 6.1, 11.19], "Sr71": [6.67, 0.59, 6.54], "Sr72": [11.78, 9.18, 2.56], "Sr73": [-0.04, 9.91, 10.06], "Sr74": [8.47, 0.95, 3.17], "Sr75": [4.3, 10.08, 8.4], "Sr76": [3.23, 9.9, 1.84], "Sr77": [10.38, 2.11, 9.43], "Sr78": [2.38, 1.46, 10.65], "Sr79": [1.27, 4.2, 7.23], "Sr80": [10.74, 3.95, 1.96], "Sr81": [6.41, 7.42, 10.43], "Sr82": [8.27, 7.2, 2.15], "Sr83": [10.73, 6.7, 5.3], "Ti84": [4.41, 4.39, 10.7], "Ti85": [0.86, 7.32, 8.16], "Ti86": [8.32, 4.26, 11.03], "Ti87": [5.77, 9.5, 4.38], "Ti88": [11.96, 0.8, 1.38], "Ti89": [1.63, 6.36, 3.08], "Ti90": [0.91, 0.54, 7.72], "Ti91": [4.81, 1.26, 2.72], "Ti92": [3.47, 1.47, 5.9], "Ti93": [6.34, 10.05, 1.13], "Ti94": [9.3, 10.22, 0.55], "Ti95": [7.97, 4.0, 7.76], "Ti96": [8.2, 10.2, 9.12], "Ti97": [0.95, 0.9, 4.45], "Ti98": [10.62, 2.98, 5.68], "Ti99": [3.86, 6.63, 7.9], "Ti100": [8.18, 4.41, 4.14], "Ti101": [8.75, 9.27, 4.61], "Ti102": [10.47, 10.13, 6.71], "Ti103": [6.5, 3.46, 2.02], "Ti104": [4.69, 3.03, 8.06], "S105": [10.09, 4.33, 10.76]}}, "gap_in_hse06_ev": 4.8, "gap_in_r2scan_ev": 3.48, "levels": [{"charges": "+2/+1", "above_valence_edge_in_hse06_ev": 2.29, "below_conduction_edge_in_hse06_ev": 2.51, "above_valence_edge_in_r2scan_ev": 1.38}, {"charges": "+1/0", "above_valence_edge_in_hse06_ev": 1.41, "below_conduction_edge_in_hse06_ev": 3.39, "above_valence_edge_in_r2scan_ev": 0.72}, {"charges": "0/−1", "above_valence_edge_in_hse06_ev": 4.09, "below_conduction_edge_in_hse06_ev": 0.71, "above_valence_edge_in_r2scan_ev": 3.38, "notes_on_hse06": ["Here the spin changes on the atoms beside the S, and hardly on the S itself."]}, {"charges": "+2/0", "above_valence_edge_in_hse06_ev": 1.85, "below_conduction_edge_in_hse06_ev": 2.95, "above_valence_edge_in_r2scan_ev": 1.05}], "vertical_levels": [{"from_charge": "+1", "to_charge": "0", "above_valence_edge_in_hse06_ev": 2.87, "below_conduction_edge_in_hse06_ev": 1.93}, {"from_charge": "0", "to_charge": "+1", "above_valence_edge_in_hse06_ev": 0.01, "below_conduction_edge_in_hse06_ev": 4.78}, {"from_charge": "−1", "to_charge": "0", "above_valence_edge_in_hse06_ev": 2.79, "below_conduction_edge_in_hse06_ev": 2.01}], "u_by_charge_in_hse06_ev": {"+1": -0.88, "0": 2.68}, "states_in_hse06": [{"charge": "+2", "unpaired_electrons": 0, "carriers": "on or beside the defect", "lowest_of_the_charges_tried_at_fermi_levels": "below 1.85 eV", "formation_energy_in_r2scan_ev": -0.09, "correction_included_in_hse06_ev": 0.53, "bonds_of_the_added_S": "O at 1.70, Ti at 2.75, Sr at 2.97, Sr at 3.42 Å", "new_bonds_between_anions": ["O25–S105 at 1.70 Å"], "other_minima": [{"uncorrected_energy_over_this_in_hse06_ev": 0.09, "unpaired_electrons": 0}], "unpaired_electrons_tried_in_either_method": [0, 2], "starts": {"HSE06": 2, "r²SCAN": 11}, "largest_force_ev_per_angstrom": 0.024, "relaxed_positions_of_atoms_that_moved_over_0.15_angstrom": {"O1": [6.33, 8.17, 1.06], "O4": [8.13, 3.07, 9.56], "O7": [2.14, 10.91, 9.09], "O14": [8.62, 5.78, 11.27], "O15": [1.09, 11.07, 0.67], "O16": [11.43, -0.12, 7.88], "O17": [6.37, 2.95, 7.47], "O21": [7.52, 4.87, 5.91], "O24": [9.08, 10.93, 7.63], "O25": [-0.36, 2.14, -0.1], "O34": [9.78, 10.99, 10.25], "O36": [12.42, 13.35, 2.72], "O37": [6.33, 4.03, 0.12], "O40": [8.48, 3.28, 1.41], "O46": [-0.35, 1.34, 5.7], "O52": [7.6, 10.33, 11.06], "O54": [3.13, 5.51, 3.54], "O55": [10.33, 8.81, 0.61], "O56": [9.32, 5.57, 3.69], "O58": [11.76, 8.75, 7.07], "Sr63": [9.96, 6.76, 9.36], "Sr65": [4.79, 6.77, 2.27], "Sr66": [4.89, 4.42, 4.91], "Sr69": [6.85, 7.36, 6.8], "Sr72": [11.69, 9.36, 2.83], "Sr73": [0.07, 9.8, 10.12], "Sr75": [4.42, 10.0, 8.61], "Sr77": [10.19, 1.7, 8.98], "Sr80": [10.79, 4.18, 2.51], "Sr81": [6.49, 6.93, 10.33], "Sr82": [8.42, 7.2, 2.07], "Ti86": [8.23, 4.05, 11.17], "Ti88": [11.74, 1.09, 1.24], "Ti89": [1.7, 6.5, 3.04], "Ti90": [1.07, 0.4, 7.78], "Ti100": [8.04, 4.46, 4.23], "S105": [10.96, 3.89, 10.93]}}, {"charge": "+1", "unpaired_electrons": 1, "carriers": "on or beside the defect", "formation_energy_in_r2scan_ev": 1.29, "correction_included_in_hse06_ev": 0.16, "bonds_of_the_added_S": "Ti at 2.67, Sr at 2.96, Sr at 2.97, Sr at 3.07, Sr at 3.36 Å", "atoms_with_most_spin": [{"atom": "S105", "spin": 0.76}, {"atom": "O14", "spin": 0.12, "from_the_added_atom_angstrom": 2.8, "bonds": "Ti at 1.78, Sr at 2.50, Sr at 2.56, Sr at 2.62 Å"}], "unpaired_electrons_tried_in_either_method": [1], "starts": {"HSE06": 1, "r²SCAN": 13}, "largest_force_ev_per_angstrom": 0.032, "relaxed_positions_of_atoms_that_moved_over_0.15_angstrom": {"O1": [6.29, 8.18, 1.11], "O14": [8.44, 5.88, 11.28], "O17": [6.37, 3.02, 7.43], "O21": [7.62, 4.88, 5.89], "O25": [-0.09, 1.66, -0.08], "O34": [9.72, 10.97, 10.21], "O37": [6.27, 4.02, 0.14], "O38": [0.72, 5.23, 2.19], "O52": [7.56, 10.32, 11.06], "O56": [9.38, 5.52, 3.61], "Sr63": [9.95, 6.88, 9.38], "Sr70": [1.61, 6.03, 11.21], "Sr77": [10.27, 1.85, 9.23], "Sr80": [10.79, 4.03, 2.4], "Sr81": [6.44, 7.04, 10.34], "Sr82": [8.42, 7.22, 2.09], "Ti86": [8.15, 4.13, 11.15], "S105": [10.78, 4.42, 10.84]}}, {"charge": "0", "unpaired_electrons": 0, "lowest_of_the_charges_tried_at_fermi_levels": "above 1.85 eV and below 4.09 eV", "formation_energy_in_r2scan_ev": 2.01, "bonds_of_the_added_S": "Ti at 2.34, Sr at 2.94, Sr at 2.98, Sr at 2.99, Sr at 3.29 Å", "unpaired_electrons_tried_in_either_method": [0, 2], "starts": {"HSE06": 2, "r²SCAN": 9}, "largest_force_ev_per_angstrom": 0.021, "relaxed_positions_of_atoms_that_moved_over_0.15_angstrom": {"O1": [6.24, 8.22, 1.09], "O4": [8.12, 3.18, 9.58], "O12": [4.88, 10.47, 11.36], "O15": [1.03, 10.34, 0.95], "O17": [6.39, 3.05, 7.44], "O21": [7.65, 4.87, 5.86], "O25": [0.02, 1.26, -0.19], "O32": [8.05, 8.5, 9.04], "O34": [9.73, 10.94, 10.21], "O36": [12.48, 13.24, 2.69], "O38": [0.73, 5.2, 2.21], "O52": [7.54, 10.45, 11.08], "O55": [10.13, 8.65, 0.52], "O56": [9.38, 5.5, 3.56], "O58": [11.77, 8.91, 7.21], "Sr63": [9.92, 6.96, 9.58], "Sr70": [1.55, 6.0, 11.23], "Sr75": [4.4, 10.1, 8.55], "Sr77": [10.34, 1.89, 9.26], "Sr80": [10.81, 4.0, 2.37], "Sr81": [6.34, 7.03, 10.34], "Ti86": [8.49, 4.24, 11.11], "Ti88": [11.93, 0.69, 1.29], "S105": [10.8, 4.42, 10.79]}}, {"charge": "−1", "unpaired_electrons": 1, "carriers": "on or beside the defect", "lowest_of_the_charges_tried_at_fermi_levels": "above 4.09 eV", "formation_energy_in_r2scan_ev": 5.39, "correction_included_in_hse06_ev": 0.04, "bonds_of_the_added_S": "Ti at 2.61, Sr at 2.82, Sr at 2.90, Sr at 2.91, Sr at 3.22 Å", "atoms_with_most_spin": [{"atom": "Ti86", "spin": 0.87, "from_the_added_atom_angstrom": 2.6, "bonds": "O at 1.80, O at 2.01, O at 2.06, O at 2.23, S at 2.61 Å"}], "other_minima": [{"uncorrected_energy_over_this_in_hse06_ev": -0.12, "unpaired_electrons": 1, "carriers": "some trapped elsewhere in the film"}], "unpaired_electrons_tried_in_either_method": [1], "starts": {"HSE06": 3, "r²SCAN": 12}, "largest_force_ev_per_angstrom": 0.025, "relaxed_positions_of_atoms_that_moved_over_0.15_angstrom": {"O15": [1.07, 10.32, 0.96], "O25": [0.06, 1.27, -0.12], "O38": [0.7, 5.18, 2.19], "Sr63": [9.94, 6.92, 9.56], "Sr70": [1.5, 5.98, 11.17], "Sr77": [10.34, 1.95, 9.34], "Sr79": [1.2, 4.22, 7.37], "Sr80": [10.72, 3.99, 2.18], "S105": [10.8, 4.48, 10.68]}}]}